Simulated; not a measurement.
{"formula": "BaY2S4", "space_group": "Pnma", "property": "electric field gradients and quadrupole couplings", "method": {"name": "r²SCAN+rVV10", "program": "dft", "known_error": "In our tests on 74 crystals, 83 quadrupole couplings of various elements lay typically 10% from the measured ones, and within 25% four times in five, though small ones can be far off."}, "notes": ["The gradients are for atoms at rest. Vzz is the tensor's principal value of largest size. A coupling is the size of eQVzz/h, for the isotope's tabulated quadrupole moment Q (Stone, IAEA, INDC(NDS)-0833, 2021). A site's number counts its element's sites in the structure's order.", "The remaining notes are on the crystal's structure and ground state.", "The gap in r²SCAN+rVV10 is typically 20 to 30% too narrow, by our tests."], "structure": {"cell": {"a": 12.217, "b": 4.031, "c": 14.492}, "sites": [["Ba", "4c", 0.2424, 0.25, 0.1618], ["Y", "4c", 0.0678, 0.25, 0.3916], ["Y", "4c", 0.0788, 0.25, 0.8984], ["S", "4c", 0.0818, 0.25, 0.5774], ["S", "4c", 0.2925, 0.25, 0.8358], ["S", "4c", 0.3748, 0.25, 0.5234], ["S", "4c", 0.478, 0.25, 0.283]], "relaxed_in": "r²SCAN+rVV10", "starting_structure": "a calculated one from the Materials Project"}, "values": {"sites": {"Ba": {"Vzz_1e21_V_per_m2": 3.53, "asymmetry": 0.79, "isotope": "137Ba", "quadrupole_coupling_size_MHz": 20.1, "highest_NQR_line_MHz": 11.0}, "Y1": {"Vzz_1e21_V_per_m2": 3.0, "asymmetry": 0.59}, "Y2": {"Vzz_1e21_V_per_m2": -1.05, "asymmetry": 0.59}, "S1": {"Vzz_1e21_V_per_m2": -1.5, "asymmetry": 0.79, "Vzz_axis": "at 16° to its shortest bond (to Y)", "isotope": "33S", "quadrupole_coupling_size_MHz": 2.52, "highest_NQR_line_MHz": 1.39}, "S2": {"Vzz_1e21_V_per_m2": -1.02, "asymmetry": 0.02, "Vzz_axis": "towards a neighbouring Y", "isotope": "33S", "quadrupole_coupling_size_MHz": 1.72, "highest_NQR_line_MHz": 0.86}, "S3": {"Vzz_1e21_V_per_m2": -1.19, "asymmetry": 0.07, "Vzz_axis": "at 13° to its shortest bond (to Y)", "isotope": "33S", "quadrupole_coupling_size_MHz": 1.99, "highest_NQR_line_MHz": 0.997}, "S4": {"Vzz_1e21_V_per_m2": -1.65, "asymmetry": 0.29, "Vzz_axis": "along b", "isotope": "33S", "quadrupole_coupling_size_MHz": 2.76, "highest_NQR_line_MHz": 1.4}}}, "ground_state": {"method": "r²SCAN+rVV10", "program": "dft", "energy_above_hull_meV_per_atom": 0, "magnetic_order": "none"}, "notes_on_the_results": {"notes": ["By Löwdin's projections, S1's p orbital along the axis of Vzz holds 1.63 electrons, and the two across it 1.60 each on average; S3's p orbital along the axis of Vzz holds 1.63 electrons, and the two across it 1.60 each on average; S4's p orbital along the axis of Vzz holds 1.64 electrons, and the two across it 1.60 each on average. These counts move charge from anions to cations, so they compare only between sites with like neighbours, and to about 0.03 electron. In our tests an imbalance of under 0.2 electron followed the gradient poorly."]}, "run_times": {"this_property": ["r²SCAN+rVV10 single point with electric field gradients (28 atoms, 81 k-points): 18 s on 16 vCPUs (AMD EPYC).", "r²SCAN+rVV10 single point (28 atoms, 81 k-points): 24 s on 16 vCPUs (AMD EPYC).", "Together these used 11 vCPU-minutes."]}}